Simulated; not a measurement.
{"formula": "MgCd3Te4", "space_group": "Amm2", "property": "surface energy and band edges", "of": {"face": "(0 1 0)", "terminations": ["MgCdTe2, with Cd2Te2 at 2.30 Å beneath it as cut", "Cd2Te2, with MgCdTe2 at 2.30 Å beneath it as cut"]}, "method": {"name": "r²SCAN+rVV10 on a slab, with HSE06 for the band edges that are marked so", "program": "dft", "known_error": "In our tests on ten faces, ionisation energies were on average 0.4 eV off in HSE06 and 0.8 in r²SCAN, and up to 1.1 and 1.7 too low (MgO), and seven faces' affinities 0.3 and 0.4 eV off on average, and up to 0.9 and 1.2; the surface energy is untested."}, "notes": ["The cut breaks 5.0 Cd–Te (2.82 Å) and 1.7 Mg–Te (2.79 Å) bonds per nm², for the two new faces together.", "The slab's two sides differ, so its energy and stress are their means, and any pair of numbers is in the order of the terminations.", "The slab is bare and stoichiometric. A learned potential (PET-OMat) chose its cut and starting positions, from which r²SCAN+rVV10 relaxed it, with its middle held. A reconstruction may have been missed.", "The remaining notes are on the crystal's structure and ground state.", "The gap in r²SCAN+rVV10 is typically 20 to 30% too narrow, by our tests.", "With spin–orbit coupling a gap in r²SCAN+rVV10 is usually too narrow, so it needn't be nearer the real one than the gap without."], "values": {"mean_surface_energy_J_per_m2": 0.4, "ionisation_energy_eV": [5.62, 5.7], "electron_affinity_eV": [4.08, 4.17], "ionisation_energy_hse06_eV": [5.85, 5.92], "electron_affinity_hse06_eV": [3.93, 4.01], "mean_tensile_surface_stress_averaged_over_directions_N_per_m": 0.3, "outer_atoms_move_out_from_slab_middle_A": [{"Te": 0.23, "Mg": -0.56, "Cd": -0.58}, {"Te": 0.21, "Cd": -0.6}]}, "structure": {"cell": {"a": 4.596, "b": 9.184, "c": 12.992}, "sites": [["Mg", "2a", 0, 0, 0], ["Cd", "2a", 0, 0, 0.498], ["Cd", "4e", 0.5, 0.2488, 0.249], ["Te", "2b", 0.5, 0, 0.1212], ["Te", "2b", 0.5, 0, 0.6239], ["Te", "4d", 0, 0.247, 0.8752]], "relaxed_in": "r²SCAN+rVV10", "starting_structure": "a calculated one, made by putting other elements into a structure from the Materials Project or the Crystallography Open Database and relaxing it with the learned potential PET-OMat", "slab": {"atoms": 40, "thickness_A": 23.0, "surface_cell": {"a": 4.6, "b": 12.99, "gamma": 90.0}}}, "ground_state": {"method": "r²SCAN+rVV10", "program": "dft", "energy_above_hull_meV_per_atom": 2, "magnetic_order": "none"}, "notes_on_the_results": {"notes": ["The values leave out spin–orbit coupling, which takes the crystal's gap from 1.53 to 1.28 eV, and can move both band edges.", "Another cut of this face gives 0.47 J/m²."]}, "run_times": {"this_property": ["The learned potential PET-OMat, first guess at the structure, which DFT may not use (8 atoms): 8 s on 4 vCPUs (Intel Xeon).", "The learned potential PET-OMat, screening and relaxations of candidate slabs, 3 runs (at most 128 atoms): from 24 s (1 face) to 2.2 min (13 faces) on 16 vCPUs, summing to 3.2 min.", "r²SCAN+rVV10 single point, 12 runs (cell with vacuum): from 18 s (32 atoms, 9 k-points) to 48 s (40 atoms, 10 k-points) on 16 vCPUs (AMD EPYC), summing to 6.7 min.", "r²SCAN+rVV10 single point, 10 runs: from 11 s (8 atoms, 60 k-points) to 2.6 min (24 atoms, 10 k-points, cell with vacuum) on 4 vCPUs, summing to 7.9 min.", "r²SCAN+rVV10 relaxation in a fixed cell, 9 runs (cell with vacuum): from 22 s (24 atoms, 8 k-points, 4 steps) to 80 s (40 atoms, 8 k-points, 5 steps) on 16 vCPUs (AMD EPYC), summing to 7.8 min.", "r²SCAN+rVV10 relaxation in a fixed cell (24 atoms, 8 k-points, cell with vacuum, 6 steps): 2.6 min on 4 vCPUs (Intel Xeon 6975P-C).", "r²SCAN+rVV10 single point with band energies, 5 runs (cell with vacuum): from 56 s (48 atoms, 9 k-points, bands at 12 k-points) to 98 s (40 atoms, 10 k-points, bands at 18 k-points) on 16 vCPUs (AMD EPYC), summing to 6.3 min.", "r²SCAN+rVV10 single point with band energies (8 atoms, 45 k-points, bands at 1 k-point): 10 s on 4 vCPUs (AMD EPYC).", "HSE06 single point with band energies (8 atoms, 45 k-points, bands at 1 k-point): 20 s on 16 vCPUs (AMD EPYC).", "HSE06 single point, 5 runs (cell with vacuum): from 4.7 min (24 atoms, 3 k-points) to 34 min (32 atoms, 4 k-points) on 16 vCPUs (AMD EPYC), summing to 82 min.", "Together these used 29 vCPU-hours.", "These runs were for 5 cuts of its faces together."]}}